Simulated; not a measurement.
{"formula": "YbFeO4", "space_group": "I4_1/amd", "property": "magnetic ground state among collinear orders", "method": {"name": "r²SCAN+U (U = 2.5 eV on Fe)", "program": "dft", "known_error": "On oxides and halides with a U in our tests, it told rightly whether a magnet has a net moment or is an antiferromagnet in 158 of 184, missed measured ordered moments by 0.3 μB on average, and gave an order to 10 of 11 that really have none."}, "notes": ["The moments are spins alone, and a site's is that within a sphere whose radius is about 0.4 of its atom's shortest bond.", "The values with spin–orbit coupling rest on a further run, with no atom moved and the spins started along c. All the others leave it out.", "The polarisation is averaged over about 0.1 eV.", "r²SCAN binds trivalent Yb too weakly, by about 0.6 eV for each Yb atom beyond its usual error, and divalent YbCl₂ by 0.4, in our tests against measurement. It also puts Yb's filled 4f levels too high, which narrows the gap of a compound of divalent Yb or closes it."], "caution": "Some of these results are doubtful; see the notes after them.", "structure": {"origin_choice": 2, "cell": {"a": 6.968, "c": 6.291}, "sites": [["Yb", "4a", 0, 0.75, 0.125], ["Fe", "4b", 0, 0.25, 0.375], ["O", "16h", 0, 0.0717, 0.1878]], "relaxed_in": "r²SCAN+U (U = 2.5 eV on Fe)", "starting_structure": "a guess, made by putting other elements into a known structure and scaling its cell"}, "values": {"magnetic_order": "ferrimagnetic", "kind_of_order_is_decided_in_this_method": true, "net_moment_μB_per_formula_unit": 2.0, "magnetisation_T": 0.31, "site_moments_μB": {"Yb": -0.94, "Fe": 2.42}, "spin_polarisation_at_fermi_level_percent": 100, "whole_band_gap_of_the_insulating_spin_eV": 2.47, "with_spin_orbit": {"sizes_of_spin_moments_μB": {"Yb": 0.8, "Fe": 2.48}, "net_spin_moment_μB_per_formula_unit": 2.12}, "without_it_on_the_same_k_points": {"sizes_of_spin_moments_μB": {"Yb": 0.94, "Fe": 2.42}, "net_spin_moment_μB_per_formula_unit": 2.0}, "list_of_orders": [{"order": "the ground state's order (spins opposed in none of the Fe–Fe pairs at 3.83 Å, none of the Yb–Yb pairs at 3.83 Å and all of the Fe–Yb pairs at 3.15 Å)", "energy_meV_per_magnetic_atom": -129}, {"order": "spins opposed in half of the Fe–Fe pairs at 3.83 Å, half of the Yb–Yb pairs at 3.83 Å and none of the Fe–Yb pairs at 3.15 Å", "energy_meV_per_magnetic_atom": -117}, {"order": "spins opposed in none of the Fe–Fe pairs at 3.83 Å, all of the Yb–Yb pairs at 3.83 Å and half of the Fe–Yb pairs at 3.15 Å", "energy_meV_per_magnetic_atom": -114}, {"order": "spins opposed in all of the Fe–Fe pairs at 3.83 Å, all of the Yb–Yb pairs at 3.83 Å and all of the Fe–Yb pairs at 3.15 Å", "energy_meV_per_magnetic_atom": -105}, {"order": "parallel spins", "energy_meV_per_magnetic_atom": 0}]}, "ground_state": {"method": "r²SCAN+U", "program": "dft", "energy_above_hull_meV_per_atom": 227}, "notes_on_the_results": {"notes": ["By their coarse meshes of k-points, the list's energies can be several meV off.", "Spins are opposed in all of the Fe–Yb pairs at 3.15 Å and in none of the Fe–Fe pairs at 3.82 Å.", "This is the lowest state found from 24 collinear starts. The list's distances and energies, per Yb or Fe atom, are from rougher runs with fewer k-points, on the structure relaxed from parallel spins. With the two compared states relaxed and with the full k-points, this state lies 129 meV per Yb or Fe atom below parallel spins. The list leaves out further states, from −114 up.", "The electrons with a U may settle in several states, and this is the lowest that a search found in this cell.", "It is a half-metal, with its gap in the minority spin.", "The crystal comes out as a metal with its U, which suits insulators: a U favours moments, and an order of charges or orbitals that would open a gap can be missed.", "Spin–orbit coupling takes the ground state's density of states at the Fermi level from 0.07 to 1.00 per eV per atom. So large a change may come from a sharp peak, and is then unreliable."]}}